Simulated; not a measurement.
{"formula": "GaAl3N4", "space_group": "Pmn2_1", "property": "effective masses", "method": {"name": "r²SCAN without spin–orbit coupling or phonons, as the bare bands' conductivity masses, averaged over each edge's carriers at 300 K", "program": "The DFT code and BoltzTraP2 26.3.1", "known_error": "In our tests against HSE06 with spin–orbit coupling, r²SCAN's mean masses were 8% off for the electrons of 12 semiconductors and 13% off for the holes of nine, which were mostly too light."}, "notes": ["A carrier's mass is the harmonic mean over directions.", "The distance to the next band is the least at one k-point, among the states within 0.1 eV of the edge.", "The remaining notes are on the crystal's structure and ground state.", "The gap in r²SCAN is typically 20 to 30% too narrow, by our tests."], "structure": {"cell": {"a": 6.248, "b": 5.41, "c": 5.039}, "sites": [["Ga", "2a", 0, 0.1661, 0], ["Al", "2a", 0, 0.8314, 0.4996], ["Al", "4b", 0.2499, 0.3339, 0.4995], ["N", "2a", 0, 0.1651, 0.3899], ["N", "2a", 0, 0.8248, 0.876], ["N", "4b", 0.2444, 0.6631, 0.3758]], "relaxed_in": "r²SCAN", "starting_structure": "a calculated one from the Alexandria database"}, "values": {"electron_mass_mₑ": 0.3, "electron_masses_by_direction_mₑ": {"along c": 0.29, "along a": 0.3, "along b": 0.32}, "electron_density_of_states_mass_mₑ": 0.3, "effective_density_of_conduction_states_at_300_K_per_cm3": 4.1e+18, "conduction_bottom_at": "Γ", "distance_to_the_next_conduction_band_eV": 1.82, "hole_mass_mₑ": 1.1, "hole_masses_by_direction_mₑ": {"along c": 0.49, "along a": 3.2, "along b": 3.2}, "hole_density_of_states_mass_mₑ": 1.7, "effective_density_of_valence_states_at_300_K_per_cm3": 5.7e+19, "valence_top_at": "Γ", "distance_to_the_next_valence_band_eV": 0.03}, "ground_state": {"method": "r²SCAN", "program": "dft", "energy_above_hull_meV_per_atom": 2, "magnetic_order": "none"}, "run_times": {"this_property": ["r²SCAN single point with band energies (16 atoms, 54 k-points, bands at 63 k-points): 14 s on 4 vCPUs (AMD EPYC).", "r²SCAN single point with band energies, 5 runs (16 atoms, 54 k-points): from 10 s (bands at 176 k-points) to 13 s (bands at 320 k-points) on 16 vCPUs (AMD EPYC), summing to 56 s.", "BoltzTraP2, band interpolation and Boltzmann transport (16 atoms, 5 bands, 525 irreducible k-points): 18 s on 4 vCPUs (Intel Xeon).", "Together these used 17 vCPU-minutes."]}}